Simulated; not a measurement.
{"formula": "Y4RuZn", "space_group": "C2/c", "property": "plasma frequency and Fermi velocity", "method": {"name": "r²SCAN", "program": "The DFT code and BoltzTraP2 26.3.1", "known_error": "In our tests on 28 metals, its plasma frequencies missed the measured ones by 13% in the median and were mostly too high, most of all in the magnets Fe and FeSn, at 1.7 and 2.6 times the measured."}, "notes": ["BoltzTraP2 interpolated the bands from 3807 irreducible k-points. The sums over the Fermi surface are at 300 K, without spin–orbit coupling. The plasma frequency is Drude's, unscreened. All electrons are taken to have one mean free path λ, which isn't calculated. Correlations that make electrons heavier are left out.", "These are the figures of the magnetic order that is given, and can change much with that order."], "caution": "The crystal's structure or ground state is in some doubt; see the notes after the results.", "structure": {"cell": {"a": 8.382, "b": 12.359, "c": 6.287, "beta": 104.43}, "sites": [["Y", "8f", 0.1041, 0.1697, 0.0351], ["Y", "8f", 0.2042, 0.419, 0.4191], ["Ru", "4e", 0, 0.0027, 0.25], ["Zn", "4e", 0, 0.6303, 0.25]], "relaxed_in": "r²SCAN", "starting_structure": "a calculated one from the Alexandria database"}, "values": {"plasma_frequency_eV": 1.96, "rms_fermi_velocity_1e5_m_per_s": 2.26, "resistivity_times_mean_free_path_1e-16_ohm_m2": 31.7, "lowest_plasma_frequency_eV": 1.81, "highest_plasma_frequency_eV": 2.12, "resistivity_times_mean_free_path_along_best_axis_1e-16_ohm_m2": 28.2, "resistivity_times_mean_free_path_along_worst_axis_1e-16_ohm_m2": 35.3, "spin_polarisation_of_current_percent": -7}, "ground_state": {"method": "r²SCAN", "program": "dft", "energy_above_hull_meV_per_atom": 38, "magnetic_order": "ferromagnetic", "kind_of_order_is_decided_in_this_method": false}, "notes_on_the_results": {"notes": ["The plasma frequency is 2.12 eV along [10−1], 1.95 at 17° from [101] and 1.81 along b, with a root mean square of 1.96.", "The resistivity times λ is 28.2 × 10⁻¹⁶ Ω m² at 2° from [10−1], 32.3 at 15° from [101] and 35.3 along b, with a harmonic mean of 31.7.", "The mean plasma frequency is 1.34 eV for the majority spin and 1.43 eV for the minority spin, which add in squares. In these sums the two spins have 0.39 and 0.36 states per eV and atom, with root-mean-square velocities of 2.14 and 2.39 × 10⁵ m/s. With one relaxation time, the current's spin polarisation is 7%, in favour of the minority spin.", "The remaining notes are on the crystal's structure and ground state.", "The magnetic order is undecided, since a rougher run with opposed spins, which are slight within the atomic spheres, ended near or below parallel spins and wasn't followed up. DFT often gives a metal weak moments that the real one lacks, so this one's may not be real."]}, "run_times": {"this_property": ["r²SCAN single point with band energies, 16 runs (12 atoms, 288 k-points, spin-polarised): from 41 s (bands at 77 k-points) to 3.3 min (bands at 635 k-points) on 16 vCPUs, summing to 26 min.", "BoltzTraP2, band interpolation and Boltzmann transport, 4 runs (12 atoms): from 4 s (17 bands, 77 irreducible k-points) to 12 s (18 bands, 1,505 irreducible k-points) on 4 vCPUs (Intel Xeon), summing to 25 s.", "BoltzTraP2, band interpolation and Boltzmann transport (12 atoms, 18 bands, 3,807 irreducible k-points): 41 s on 32 vCPUs (AMD EPYC).", "Together these used 7.3 vCPU-hours."]}}